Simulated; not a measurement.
{"formula": "AgGaO2", "space_group": "R-3m", "property": "vacancy", "of": {"defect": "Ag vacancy", "charge": 0}, "method": {"name": "r²SCAN supercell, relaxed in a fixed cell", "program": "dft", "known_error": "In 25 pure metals the vacancy's energy was 0.3 eV from the measured one on average and up to 1.1 eV off, and five vacancies other than O's in compounds with a gap were 0.2 to 1.1 eV too low; no alloy or metallic compound was checked, and of magnetic compounds only two oxides, whose O vacancies were 0.3 and 0.9 eV too high."}, "notes": ["It is in a supercell of 100 atoms that repeats every 10.6 Å.", "In the compound the chemical potential of Ag is at most its element's, and wherever it is lower, the vacancy costs less by as much.", "This functional tends to spread holes that may really be localised, with a distortion and a deep level, and no starting structure was made to localise one.", "Only the neutral defect was calculated, though in a crystal with a gap a charged one may cost less.", "The remaining notes are on the crystal's structure and ground state.", "r²SCAN puts Cu's and Ag's filled d levels too high, so such a compound's gap is typically 0.8 to 1.5 eV too narrow, and can close."], "caution": "Some of these results are doubtful; see the notes after them.", "values": {"formation_energy_with_its_atom_put_in_its_element_eV": 1.45, "the_same_with_no_atom_moved_eV": 1.74, "element_as": "fcc Ag (space group Fm-3m)", "change_of_net_moment_muB": null}, "structure": {"cell": {"a": 2.984, "c": 18.626}, "sites": [["Ag", "3a", 0, 0, 0], ["Ga", "3b", 0, 0, 0.5], ["O", "6c", 0, 0, 0.1128]], "relaxed_in": "r²SCAN", "starting_structure": "a calculated one from the Open Quantum Materials Database"}, "ground_state": {"method": "r²SCAN", "program": "dft", "energy_above_hull_meV_per_atom": 0, "magnetic_order": "none"}, "notes_on_the_results": {"notes": ["Relaxing moves the nearest atoms: 2 O by 0.02 Å outwards on average.", "It has no moment in this cell, where both spins share an odd number of electrons equally, though a lone vacancy would have at least one unpaired. The crystal's gap in r²SCAN is 1.10 eV, and the vacancy leaves 1.0 holes in the valence band or near it. Electrons or holes crowd the band of so small a cell, and an estimate of that, 0.03 eV, has been taken off the energy.", "A learned potential (PET-OMat) gave DFT its first guess, and found no other low minimum by pushing the atoms around this vacancy."]}, "run_times": {"this_property": ["The learned potential PET-OMat, relaxations of a supercell with a vacancy (99 atoms, 1 defect position): 47 s on 16 vCPUs (Intel Xeon).", "r²SCAN relaxation in a fixed cell, 2 runs (4 k-points): 86 s (100 atoms, 5 steps) and 91 s (99 atoms, 4 steps) on 16 vCPUs.", "r²SCAN single point, 3 runs (99 atoms): from 38 s (3×3×3 k-mesh) to 78 s (4 k-points, spin-polarised) on 16 vCPUs (AMD EPYC), summing to 3.1 min.", "r²SCAN single point, 3 runs: from 2 s (4 atoms, 675 k-points) to 54 s (99 atoms, 4 k-points) on 4 vCPUs (AMD EPYC), summing to 58 s.", "Together these used 1.9 vCPU-hours.", "Its runs, timed or not, include those on the perfect crystal, but not any shared ones behind its element's energy."]}}